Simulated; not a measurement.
{"formula": "Ra2CrPuO6", "space_group": "Fm-3m", "property": "band gap", "method": {"name": "HSE06, without phonons or spin–orbit coupling", "program": "dft", "known_error": "We have no test on such magnets, and in our tests on four magnetic dioxides of actinides HSE06 missed the measured gap by 0.3 eV on average."}, "notes": ["The least direct gap is taken within one spin.", "Spin–orbit coupling, which is left out, splits a partly filled f shell, and may change this gap markedly.", "The remaining notes are on the crystal's structure and ground state.", "Nearly all the compounds of Ra from which the hull is built are copies of like elements' compounds, so a missing competing phase is likelier than usual.", "A partly filled 5f shell has several states in r²SCAN, and a calculation can end in one that is up to 0.1 eV per atom above the lowest, with another gap and another ranking of the magnetic orders.", "r²SCAN puts the filled 5f levels of plutonium too high and the empty ones too low, so the real gap may be much wider than r²SCAN's, as it was by 1.5 to 2 eV in our tests of three dioxides.", "r²SCAN+U can choose the wrong magnetic order, or give one to a crystal that really has none."], "caution": "Some of these results are doubtful; see the notes after them.", "structure": {"cell": {"a": 8.385}, "sites": [["Ra", "8c", 0.25, 0.25, 0.25], ["Cr", "4a", 0, 0, 0], ["Pu", "4b", 0.5, 0.5, 0.5], ["O", "24e", 0.2437, 0, 0]], "relaxed_in": "r²SCAN+U (U = 1 eV on Cr)", "starting_structure": "a guess, made by putting other elements into another crystal's structure, with its cell estimated from like compounds, by learned potentials and a fit to DFT's volumes"}, "values": {"band_gap_eV": 2.46, "gap_type": "between opposite spins", "valence_top_at": "X", "conduction_bottom_at": "L", "least_direct_gap_eV": 2.66, "least_direct_gap_at": "X", "band_gap_with_spin_orbit_eV": null, "sizes_of_the_largest_moments_within_atomic_spheres_μB": {"Pu": 2.88, "Cr": 2.52}}, "ground_state": {"method": "r²SCAN+U", "program": "dft", "energy_above_hull_meV_per_atom": 3, "band_gap_eV": 1.03, "band_gap_with_spin_orbit_eV": 1.09, "magnetic_order": "ferrimagnetic"}, "notes_on_the_results": {"notes": ["The valence top is in the spin of the positive moments, and the conduction bottom in the other.", "HSE06's state is the lower of two that were found with the d or f orbitals filled differently, by 79 meV per atom.", "HSE06 with spin–orbit coupling isn't set up here for magnets. The change that the coupling makes in r²SCAN+U would leave a gap of 2.53 eV, but what it does to this partly filled shell there needn't hold in HSE06.", "The remaining notes are on the crystal's structure and ground state.", "The ground state's moments on plutonium are the spins alone, without the orbital moments that spin–orbit coupling brings. The real moments on plutonium, and their order, may be quite different, or they may vanish."]}, "run_times": {"this_property": ["HSE06 single point, 2 runs (10 atoms, 4×4×4 k-mesh, spin-polarised): 42 to 57 s each on 16 vCPUs (Intel Xeon).", "PBEsol+U single point, 6 runs (10 atoms, 16 k-points, spin-polarised): 4 to 15 s each on 4 vCPUs, summing to 48 s.", "PBEsol+U search for the lowest filling of the orbitals (10 atoms, 16 k-points, spin-polarised, light settings): 50 s on 4 vCPUs (Intel Xeon).", "Together these used 33 vCPU-minutes."]}}